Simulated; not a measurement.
{"formula": "Bi2MnIrO8", "space_group": "Cmmm", "property": "magnetic moments under pressure", "method": {"name": "r²SCAN+U (U = 1.7 eV on Mn), from cells of slightly less and more volume with the shape and atoms relaxed, at 0 K", "program": "dft", "known_error": "In our tests of r²SCAN on three strongly magnetic metals, the net moment's fall with pressure was within 12% of the measured one in two of them, but three times too small in YFe₂, and in 29 crystals whose d ln m/d ln V was 1 or more, another meta-GGA found no magnetic order in half, and typically differed by a factor of two in the rest."}, "notes": ["The values leave out spin–orbit coupling.", "The remaining notes are on the crystal's structure and ground state.", "The magnetic orders were compared without spin–orbit coupling, which is strong on Ir, and can change which is lowest.", "r²SCAN+U can choose the wrong magnetic order, or give one to a crystal that really has none."], "caution": "The crystal's structure or ground state is in some doubt; see the notes after the results.", "values": {"log_moment_slope_with_log_volume": 1.58, "hydrostatic_bulk_modulus_GPa": 120}, "structure": {"cell": {"a": 6.65, "b": 6.78, "c": 6.763}, "sites": [["Bi", "4k", 0, 0, 0.2477], ["Mn", "2b", 0.5, 0, 0], ["Ir", "2c", 0.5, 0, 0.5], ["O", "4g", 0.2095, 0, 0], ["O", "4h", 0.2137, 0, 0.5], ["O", "8n", 0, 0.3222, 0.2624]], "relaxed_in": "r²SCAN+U (U = 1.7 eV on Mn)", "starting_structure": "a calculated one from the Alexandria database"}, "ground_state": {"method": "r²SCAN+U", "program": "dft", "energy_above_hull_meV_per_atom": 124, "magnetic_order": "antiferromagnetic", "kind_of_order_is_decided_in_this_method": false}, "notes_on_the_results": {"notes": ["With 2% less and more volume (steps of 0.02 in ln V), and the shape and atoms relaxed, in the same magnetic order, the pressure changes by +2.45 and −2.36 GPa, which is a bulk modulus of 120 GPa. Each 1% of volume changes a by 0.36%, b by 0.52% and c by 0.12%.", "The integral of the spin density's size, which is 0.49 μB per atom, changes by −3.07% when squeezed and by +3.25% when stretched, so d ln m/d ln V is 1.58.", "The remaining notes are on the crystal's structure and ground state.", "The crystal comes out as a metal with its U, which suits insulators: a U favours moments, and an order of charges or orbitals that would open a gap can be missed."]}, "run_times": {"this_property": ["r²SCAN+U relaxation in a fixed cell, 6 runs (24 atoms, 288 k-points, spin-polarised): from 54 s (3 steps) to 2.5 min (5 steps) on 16 vCPUs, summing to 9.6 min."]}}